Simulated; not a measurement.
{"film": "Ru", "face": "Ru(10-11)", "precursor": "RuO4", "co_reactants": ["N2H4"], "about": "A calculated cycle of thermal atomic layer deposition (ALD), in growth on one face of the film itself, so it says nothing of nucleation on another material. Its values are calculated, and use a measurement only where they say so. The precursor and the process may never have been tried, and volatility wasn't calculated. * marks an adsorbed species, (g) a gas and (s) a solid. Formulas show which atoms are joined, and no multiple bonds.", "caveat": "In rev-vdW-DF2's tests of this slab with Cl, CO and an adatom, a finer k-mesh than the energies' moved an energy of adsorption by up to 0.02 eV (1.0%), a wider cell (where the site was the same) by 0.008 eV (0.4%), and more held layers by 0.09 eV (4.8%), where the percentages are of those energies' mean size.", "series": ["Thermal ALD on Ru(10-11) with N2H4, in which the metal's precursor changes", "Thermal ALD on Ru(10-11) from RuO4, in which the co-reactant changes", "Thermal ALD from RuO4 and N2H4, in which the film or its face changes"], "conditions": "RuO4 at 10 Pa for 2 s, then N2H4 at 100 Pa for 10 s, each followed by 5 s in vacuum.", "method": {"slab": "The slab was cut from the crystal at rev-vdW-DF2's lattice (a = 2.711, c = 4.276 Å), and is 6.5 Å thick, with its lowest 50% of atoms held. In rev-vdW-DF2 its surface energy is 10% above that of the lowest face that was tried, (0001).", "dft": "Plane-wave PAW DFT in our DFT code. Each adsorbed fragment and each step was calculated alone on a slab about 11 to 14 Å wide. Learned potentials proposed poses and paths, and rev-vdW-DF2 gave the structures and the adsorbates' harmonic vibrations. r²SCAN+rVV10, optB88-vdW and RPBE are single points on those. optB88-vdW is close kin to rev-vdW-DF2, so their agreement shows little. RPBE has no dispersion, and can leave a molecule unbound on those structures, which acts as a false barrier to its landing, so its kinetics means little for bulky precursors.", "network": "The steps were listed by rule: the loss of each ligand, the scissions of small fragments, chosen transfers of H and of ligands, and the ways to volatile products. A step outside that list may be faster. A metal complex or silane that any of our cycles doses is taken only in the pose in which it lands, even where a step makes it on the face. Some have a form that is lower by 0.2 to about 2 eV, so such a step can be far too slow.", "rates": "Harmonic transition-state theory, on the adsorbates' own modes less a saddle's lowest, with those under 50 cm⁻¹ raised to that, and ideal gases with their full entropy. There's no tunnelling, and equivalent paths count once. Diffusion and a molecule's landing in its adsorbed state are assumed to have no barrier. An atom joins or leaves a solid, with no barrier, as a bare adatom. On a flat face a lone one usually lies well above the solid, so the last ligand may leave more easily at a real step or island. A metal atom can also do so with one of the face's O, as at a kink, and in a further run with one halogen. Either can give etching, which may or may not be real. Where DFT's layers of a compound film's own elements, or of Al or Zn, gather into islands, atoms also pass straight between those and the solids, which can speed etching as well as growth, though a step's values are a lone adatom's. Other atoms first have to leave theirs.", "simulation": "Our own mean-field rate equations, with 15 sites a nm² and nothing fitted to measurements, ran from the clean face for up to 100 cycles. Residues can go on building up for thousands, so even a growth that isn't marked as still changing may later fall, or stop. By-products never return, one with a metal, Si or B but no C or H leaves no faster than its vapour pressure in that functional allows (where it isn't also a reactant, and the calculated solids and 100 Pa of O2 can make it up; RPBE's is often many powers of ten above the others', and can give false etching), and the face keeps its structure. In a cycle, residues stay on top and block the face, and a solid that their chemical potentials favour is only noted. The precursor was also run by itself, on the steps that all its cycles on this face share, and once more with its metal's carbides, nitrides, oxides and phosphides free to grow and one atomic layer of the film within reach. Any carbon of its own can also become graphite, with no barrier, in a third such run, and in no other. In those three its own O, and its N except on a nitride, are crowded as its other fragments are. No other solid has a surface of its own, so the model can miss the growth of an oxide that ends a real window. The cycles ended sooner only where they repeated exactly, or were very slow to integrate. Any others are marked as still changing if their deposit varied by over 5% plus 0.005 atoms a nm² in the last 30, unless they swing. A swing's mean can depend on the time steps. Bare foreign adatoms that are under 1e-20 a site name no solid, unless the face also holds islands of them, or bare carbon chains.", "crowding": "A fragment's binding weakens as in DFT's layers of it, or of one with the same two or more atoms other than H, and steeply beyond the densest, which a small cell can make too sharp for a large ligand. Any other, and NH3, is raised by the layer's spreading pressure times its van der Waals footprint, and if it's volatile by at most its binding. Any attraction in DFT's layers is left out, unless single atoms gather into islands. A gas with a calculated vapour pressure counts as volatile above 1e-4 Pa, a sharp switch that can itself start or stop the growth. Only this cycle's own layers lend their curves, so another cycle on this face may crowd the same fragment differently. A molecule that may lie on top of the layer takes almost no room, so one that evaporates slowly can pile up past a layer. A metal complex's saddle is raised as its reactants are, and any other by the mean of its two sides. There are no hydrogen bonds between unlike species, so NH3 and H2O are hindered too much. In 5678 of our rev-vdW-DF2 calculations of a fragment or a saddle in a layer of another, made after this rule was chosen, the mean rise was 0.52 eV, and 0.80 eV by this rule, whose mean error was 0.50 eV (77% of the rises' mean size). 40% of those layers were of O, CO, Cl or F, and 75% on pure metals. A full layer can jam, since a step's products need their whole size in it, which can give a false lack of growth. Growth can be very sensitive to those sizes: making one residue 7% smaller cut one cycle's a hundredfold, and giving fragments that differ only in H their own sizes, in place of one, moved some onsets by over 200 K, in several functionals alike. The model also assumes that H crowds only H, that bare metal atoms crowd only each other, that a co-reactant's own O, N, halogen, Si, B, Al or Zn species crowd only each other (but for O beside a halide or oxide precursor), and that all the rest crowd each other. In DFT's layers those groups do crowd each other. The assumption stands in for a real layer's defects and for reactions on top of it, so the groups' amounts can add up to more than a real face holds. One further run has a single group."}, "checks_against_measurements": ["This model missed our pass mark against published processes (70% of each outcome right, and temperatures within 50 K, better than guessing their median and 75% in order). So did an earlier version, whose cases guided its changes. It ran at its own doses, on flat faces, and is fitted to no case, but wasn't built blind to any. Growth counted, self-limited or not, at any temperature that the paper tried, unless one foreign solid stayed favoured. The figures are rev-vdW-DF2's. Its new cases are too few for a pass. Of 6 processes that grew the metal, it grew it in 3, but all of those are just old cases with one more dose. In 6 that grew an oxide or a nitride, it grew no metal, but nothing else either. For 7 precursors, its temperatures of decomposition were a mean 219 K from the published ones (42% of the absolute temperature; +162 K with its sign), or 120 K (23%; +40 K) if their carbon can become graphite, against 85 K for guessing their median. Many of the published ones are only upper bounds, and one is disputed. On the old cases, which are no test of the changes, it grew the metal in 19 of the 24 that did (RPBE in 4, and rev-vdW-DF2 in 2 if every adsorbate crowds every other), and wrongly in 3 of the 11 that didn't. It was off by 78 K (16%; +58 K) in 18 lowest reported temperatures of growth, against 47 K for guessing, and by 267 K (50%; +255 K) in 8 of decomposition, or 126 K (24%; +37 K) with graphite, against 86 K. Temperatures outside 50 to 650 °C count as those ends, and without graphite 9 of the 15 precursors didn't decompose below 650 °C. Most of the processes that grew the metal burn the ligands of Ru, Rh or Ir, and none confirms the model's growth from a chloride, or of a silicide or an aluminide.", "The model also missed our pass mark on published processes for Co, Cu, Ni, Pt, W and four nitrides, with no silicide or aluminide among them. They were listed beforehand, but the model was then changed after runs on closely related cycles, and a few weren't calculated. In rev-vdW-DF2 it grew the metal in 13 of 15 that did (7 if every adsorbate crowds every other, and 4 in RPBE), though two of those were only a Cu precursor's own decomposition. The count stayed at 13 until more of nitrogen's steps were added, which made it 14, but that came after these results had been seen, so the gain is no test. It grew the metal in just 2 of 12 more that had been set aside as poorer tests. It grew a conducting nitride in 2 of 10 that did, and only from 450 °C. Of 28 that gave an oxide, another nitride or nothing, it wrongly grew the conductor in 11 (4 with that crowding), and nothing in 14. With O₂ or O₃ as the only co-reactant, all 12 processes of Co, Cu, Ni and W really gave oxides, but it gave the metal in 7. It was off by a mean 122 K (23% of the absolute temperature; +89 K with its sign) in 11 lowest reported temperatures of growth, most of all on the nitrides, against 79 K for guessing their median. In 11 temperatures of decomposition, many only bounds and none on Cu or Ni, it was off by 264 K (51%; +264 K), or 135 K (26%; +84 K) with graphite, against 66 K. Those figures count as 650 °C the 2 that didn't grow below that, and the 7 that didn't decompose (1 with graphite).", "Against the tabulated enthalpies of 26 whole reactions of 12 precursors (halides, carbonyls and RuO₄), for each molecule of precursor, the mean absolute error was 1.57 eV (47% of the mean size) in rev-vdW-DF2, 1.59 (47%) in r²SCAN+rVV10, 1.94 (57%) in optB88-vdW and 1.76 (52%) in RPBE. Every one was too far uphill in every method, so the methods' spread doesn't show this error. VASP repeated three of them in all but RPBE, and was a further 0.05 to 0.36 eV uphill (2% to 13% of the error). In rev-vdW-DF2, 93 differences between them of over 0.3 eV (5.1 on average) were 15% off, and 95% had the right sign. So rev-vdW-DF2 missed our pass mark (0.5 eV and 15%). For 3 that burn two precursors' ligands, the mean absolute error was 5.53 eV (8.9% of the mean size) in rev-vdW-DF2, 4.46 (7.1%) in r²SCAN+rVV10, 5.67 (9.1%) in optB88-vdW and 4.88 (7.8%) in RPBE. So rev-vdW-DF2 missed our pass mark (the same).", "Against 15 barriers of small molecules on Ru, Rh, Ir and NiAl, derived from measurements (three are those of functionals that match molecular beams, one of them RPBE), the mean absolute error was 0.41 eV (46% of the mean size) in rev-vdW-DF2, 0.50 (55%) in r²SCAN+rVV10, 0.35 (39%) in optB88-vdW and 0.16 (18%) in RPBE. On average rev-vdW-DF2 put the 7 from the gas 0.56 eV (77%) too low, the 5 splittings on the surface 0.29 eV (31%) too low and the 3 recombinations 0.28 eV (22%) too high. In rev-vdW-DF2, 29 differences between them of over 0.2 eV (0.87 on average) were 58% off, and 86% had the right sign. So rev-vdW-DF2 missed our pass mark (0.2 eV and 25%, with differences under 50% off and 85% right in sign). RPBE met it. Trends between faces are barely tested. No measured case had a halogen, a precursor or a large ligand, or was on Mo or a silicide.", "Against 9 binding energies of H, O and small molecules on Ru, Rh and Ir, derived from measurements, the mean absolute error was 0.33 eV (29% of the mean size) in rev-vdW-DF2, 0.49 (43%) in r²SCAN+rVV10, 0.33 (29%) in optB88-vdW and 0.29 (25%) in RPBE. In rev-vdW-DF2, all of them were too strong. RPBE's error is mostly that of NH₃ and two alkanes, which it binds too weakly or not at all. In rev-vdW-DF2, 7 differences between them of over 0.2 eV (0.61 on average) were 25% off, and 100% had the right sign. So rev-vdW-DF2 missed our pass mark (0.2 eV and 25%, with differences under 50% off and 85% right in sign). Trends between faces are barely tested. No measured case had a halogen, a precursor or a large ligand, or was on Mo or a compound."], "this_network": {"fragments": 25, "steps": {"with a saddle": 40, "with no saddle on their lowest proposed path": 1}, "layers": 8}, "how_steps_are_given": "Each functional's list is the reaction energy and the barrier (electronic, in eV), and log10 of the rate constant per second at 200, 300 and 400 °C. All are for the bare face, and count from reactants that lie apart, so crowding changes them. A rate is the constant times each reactant's coverage, and a landing's is for one site at its dose's pressure. The bonds and the prefactor are rev-vdW-DF2's, and the prefactor goes with the electronic barrier at 300 °C. The lists of fastest steps rank only scissions, chosen transfers and desorption, and not additions or most other reverse steps, which may be faster.", "cycle": {"simulation": "rev-vdW-DF2's at 275 °C", "outcome": "self-limited growth", "its last cycle's balance for each Ru atom, to two figures, without traces but with side reactions, which an endless supply of gas can make huge": "RuO4(g) + 7200 N2H4(g) → Ru(s) + 14000 H2(g) + 7200 N2(g) + 0.24 O2(g) + 3.5 H2O(g)", "route": "One closed route along that cycle's net flows, for one unit of Ru. Others run beside it, so its net reaction needn't be the balance.", "net": {"reaction": "RuO4(g) + 8 N2H4(g) → Ru(s) + 12 H2(g) + 8 N2(g) + 4 H2O(g)", "electronic energy, and free energy at 200, 300 and 400 °C with each gas at 1 bar, in eV": {"rev-vdW-DF2": [-8.09, -20.48, -22.4, -24.38], "r²SCAN+rVV10": [-7.67, -20.05, -21.98, -23.95], "optB88-vdW": [-8.78, -21.16, -23.09, -25.06], "RPBE": [-9.21, -21.59, -23.52, -25.49]}, "agreement": "The functionals agree on the sign at 300 °C, where they differ by up to 1.54 eV, or 7% of its mean size.", "by_other_methods": {"about": "Enthalpy at 298 K, partly from measurement. The gases and the solid's free atoms are in each method, in Gaussians, with rev-vdW-DF2's vibrations. The atoms condense by their elements' measured enthalpies of sublimation (CRC Handbook, 2000), and a compound forms from its elements in rev-vdW-DF2. It has no spin–orbit coupling, whose lowering of a heavy atom would put deposition further downhill. No rate or simulation uses it. Against the tabulated enthalpies of 12 reductions of gaseous halides and oxides by H₂, the mean absolute error was 0.46 eV (20% of the mean size) in ωB97M-V, 0.55 (23%) in ωB97M(2) and 0.35 (15%) in CCSD(T). So ωB97M-V missed our pass mark (0.5 eV and 15%). On the 26 reactions by which the slabs' methods were checked, the mean absolute error was 0.72 eV (21% of the mean size) in ωB97M-V, 0.85 (25%) in ωB97M(2) and 0.32 (9.4%) in CCSD(T). On the 3 that burn ligands, the mean absolute error was 1.68 eV (2.7% of the mean size) in ωB97M-V, 1.68 (2.7%) in ωB97M(2) and 0.32 (2.1%) in CCSD(T) (on the 1 that gave a value). No scored case had Rh or Ir.", "enthalpy_at_25_°C_eV": {"CCSD(T)": -15.9, "ωB97M-V": -15.79, "ωB97M(2)": -14.79}}}, "doses": [{"dose": "RuO4", "sum": "RuO4(g) → RuO4*", "steps": [{"step": "RuO4(g) → RuO4*", "rev-vdW-DF2": [-6.2, 0.0, 3.8, 3.8, 3.7], "r²SCAN+rVV10": [-7.02, 0.0, 3.8, 3.8, 3.7], "optB88-vdW": [-6.2, 0.0, 3.8, 3.8, 3.7], "RPBE": [-4.37, 0.0, 3.8, 3.8, 3.7]}]}, {"dose": "N2H4", "sum": "RuO4* + 8 N2H4(g) → Ru(s) + 12 H2(g) + 8 N2(g) + 4 H2O(g)", "steps": [{"step": "RuO4* → RuO3* + O*, with no saddle by assumption", "note": "Many starts of RuO4* fell apart as they relaxed on the learned potential PET-MAD, so the simulation lets it split and rejoin with no saddle, beside any path that has one. DFT didn't test that.", "reaction_energy_eV": {"rev-vdW-DF2": -0.55, "r²SCAN+rVV10": -0.62, "optB88-vdW": -0.46, "RPBE": -0.39}}, {"step": "RuO3* → RuO2* + O*", "rev-vdW-DF2": [-1.32, 0.12, 12.0, 12.2, 12.3], "r²SCAN+rVV10": [-1.35, 0.21, 10.9, 11.4, 11.6], "optB88-vdW": [-1.31, 0.1, 12.2, 12.4, 12.5], "RPBE": [-1.36, 0.0, 13.0, 13.1, 13.1], "bonds_at_the_saddle": "Ru–O 2.28 Å", "log10_prefactor": 13.2}, {"step": "N2H4(g) → N2H4*", "times": "8", "rev-vdW-DF2": [-1.83, 0.0, 5.2, 5.1, 5.1], "r²SCAN+rVV10": [-2.01, 0.0, 5.2, 5.1, 5.1], "optB88-vdW": [-1.8, 0.0, 5.2, 5.1, 5.1], "RPBE": [-0.96, 0.0, 5.2, 5.1, 5.1]}, {"step": "RuO2* → RuO* + O*", "rev-vdW-DF2": [-0.11, 0.71, 6.1, 7.4, 8.4], "r²SCAN+rVV10": [-0.12, 0.82, 4.9, 6.4, 7.5], "optB88-vdW": [-0.1, 0.69, 6.2, 7.5, 8.4], "RPBE": [-0.18, 0.41, 9.3, 10.0, 10.6], "bonds_at_the_saddle": "Ru–O 2.32 Å", "log10_prefactor": 13.6}, {"step": "RuO* → Ru(s) + O*, as at a kink, with no saddle by assumption", "reaction_energy_eV": {"rev-vdW-DF2": -1.1, "r²SCAN+rVV10": -1.09, "optB88-vdW": -1.05, "RPBE": -0.99}}, {"step": "N2H4* + O* → NH2NH* + OH*", "times": "8", "rev-vdW-DF2": [-0.29, 0.57, 7.8, 8.6, 9.2], "r²SCAN+rVV10": [-0.39, 0.58, 7.6, 8.5, 9.1], "optB88-vdW": [-0.26, 0.55, 8.0, 8.8, 9.3], "RPBE": [-0.11, 0.67, 6.7, 7.7, 8.4], "bonds_at_the_saddle": "N–H 1.31 Å, H–O 1.20 Å", "log10_prefactor": 13.6}, {"step": "NH2NH* → NHNH* + H*", "times": "8", "rev-vdW-DF2": [-0.69, 0.77, 6.6, 7.7, 8.5], "r²SCAN+rVV10": [-0.74, 0.8, 6.3, 7.5, 8.3], "optB88-vdW": [-0.64, 0.82, 6.1, 7.3, 8.2], "RPBE": [-0.54, 0.91, 5.1, 6.5, 7.5], "bonds_at_the_saddle": "N–H 1.37 Å", "log10_prefactor": 14.5}, {"step": "NHNH* → NHN* + H*", "times": "8", "rev-vdW-DF2": [-0.14, 0.99, 4.5, 6.0, 7.2], "r²SCAN+rVV10": [-0.21, 1.01, 4.2, 5.9, 7.0], "optB88-vdW": [-0.07, 1.04, 4.0, 5.6, 6.8], "RPBE": [-0.09, 1.01, 4.3, 5.9, 7.0], "bonds_at_the_saddle": "N–H 1.49 Å", "log10_prefactor": 14.8}, {"step": "NHN* → N2* + H*", "times": "8", "rev-vdW-DF2": [-0.3, 0.85, 6.0, 7.3, 8.2], "r²SCAN+rVV10": [-0.37, 0.87, 5.8, 7.1, 8.1], "optB88-vdW": [-0.27, 0.88, 5.7, 7.0, 8.0], "RPBE": [-0.3, 0.84, 6.0, 7.3, 8.3], "bonds_at_the_saddle": "N–H 1.44 Å", "log10_prefactor": 14.7}, {"step": "N2* → N2(g)", "times": "8", "rev-vdW-DF2": [0.94, 0.94, 6.9, 8.6, 9.7], "r²SCAN+rVV10": [1.06, 1.06, 5.6, 7.5, 8.8], "optB88-vdW": [0.83, 0.83, 8.1, 9.5, 10.5], "RPBE": [0.08, 0.08, 13.0, 13.1, 13.1], "log10_prefactor": 16.8}, {"step": "2 OH* → H2O* + O*", "times": "4", "rev-vdW-DF2": [0.23, 0.61, 6.4, 7.5, 8.3], "r²SCAN+rVV10": [0.36, 0.72, 5.2, 6.5, 7.4], "optB88-vdW": [0.21, 0.56, 6.9, 7.9, 8.6], "RPBE": [-0.07, 0.46, 8.0, 8.8, 9.4], "bonds_at_the_saddle": "O–H 1.05 Å, H–O 1.48 Å", "log10_prefactor": 12.8}, {"step": "H2O* → H2O(g)", "times": "4", "rev-vdW-DF2": [0.65, 0.65, 8.6, 9.6, 10.3], "r²SCAN+rVV10": [0.78, 0.78, 7.3, 8.5, 9.4], "optB88-vdW": [0.66, 0.66, 8.5, 9.6, 10.2], "RPBE": [0.26, 0.26, 12.8, 13.1, 13.1], "log10_prefactor": 15.4}, {"step": "2 H* → H2*, with no saddle by assumption", "times": "12", "note": "Many starts of H2* fell apart as they relaxed on the learned potential PET-MAD, so the simulation lets it split and rejoin with no saddle, beside any path that has one. DFT didn't test that.", "reaction_energy_eV": {"rev-vdW-DF2": 0.81, "r²SCAN+rVV10": 0.92, "optB88-vdW": 0.74, "RPBE": 0.74}}, {"step": "H2* → H2(g)", "times": "12", "rev-vdW-DF2": [0.53, 0.53, 9.0, 9.9, 10.5], "r²SCAN+rVV10": [0.68, 0.68, 7.4, 8.6, 9.4], "optB88-vdW": [0.47, 0.47, 9.6, 10.4, 10.9], "RPBE": [0.32, 0.32, 11.3, 11.8, 12.1], "log10_prefactor": 14.6}]}]}, "competing_reactions": {"fastest_steps_of_each_reactant_and_ligand": {"RuO4*": [{"step": "RuO4* → RuO3* + O*, with no saddle by assumption", "values": "as above"}, {"step": "RuO4* → RuO3* + O*", "rev-vdW-DF2": [-0.55, 0.12, 11.3, 11.5, 11.7], "r²SCAN+rVV10": [-0.62, 0.16, 10.8, 11.1, 11.3], "optB88-vdW": [-0.46, 0.14, 11.1, 11.3, 11.5], "RPBE": [-0.39, 0.06, 11.9, 12.0, 12.1], "bonds_at_the_saddle": "Ru–O 2.86 Å", "log10_prefactor": 12.6}, {"step": "RuO4* → RuO4(g)", "rev-vdW-DF2": [6.2, 6.2, -48.8, -37.4, -29.4], "r²SCAN+rVV10": [7.02, 7.02, -57.5, -44.6, -35.5], "optB88-vdW": [6.2, 6.2, -48.7, -37.4, -29.4], "RPBE": [4.37, 4.37, -29.3, -21.3, -15.7], "log10_prefactor": 17.1}], "N2H4*": [{"step": "N2H4* → 2 NH2*", "rev-vdW-DF2": [-2.09, 0.37, 10.0, 10.5, 10.9], "r²SCAN+rVV10": [-2.21, 0.44, 9.2, 9.9, 10.4], "optB88-vdW": [-2.13, 0.34, 10.2, 10.8, 11.1], "RPBE": [-2.0, 0.43, 9.3, 10.0, 10.5], "bonds_at_the_saddle": "N–N 1.82 Å", "log10_prefactor": 13.8}, {"step": "N2H4* + O* → NH2NH* + OH*", "values": "as above"}, {"step": "N2H4* → NH2NH* + H*", "rev-vdW-DF2": [-0.89, 0.73, 7.2, 8.2, 8.9], "r²SCAN+rVV10": [-1.0, 0.77, 6.7, 7.8, 8.6], "optB88-vdW": [-0.81, 0.78, 6.6, 7.8, 8.5], "RPBE": [-0.71, 0.85, 5.9, 7.2, 8.1], "bonds_at_the_saddle": "N–H 1.46 Å", "log10_prefactor": 14.6}, {"step": "N2H4* → N2H4(g)", "rev-vdW-DF2": [1.83, 1.83, -1.5, 1.7, 3.9], "r²SCAN+rVV10": [2.01, 2.01, -3.4, 0.1, 2.6], "optB88-vdW": [1.8, 1.8, -1.2, 2.0, 4.2], "RPBE": [0.96, 0.96, 7.7, 9.3, 10.4], "log10_prefactor": 17.8}]}, "the_precursor_alone": {"about": "One dose and purge of the precursor on the clean face at 400 °C, in rev-vdW-DF2's simulation.", "gases_given_off_less_taken_up_per_nm2": {"RuO4(g)": -5.4, "O2(g)": 3.4, "RuO3(g)": 0.018}, "left_on_each_nm2": {"RuO4*": 3.1, "O*": 2.3}, "one_of_its_routes": "RuO4(g) → RuO4*", "steps": [{"step": "RuO4(g) → RuO4*", "values": "as above"}]}, "by_thermodynamics": {"about": "Each reactant's most favourable overall reaction by itself or with the film, whatever its rate, among the calculated solids and this network's gases, by rev-vdW-DF2's free energy at 300 °C.", "RuO4": {"reaction": "Ru(s) + RuO4(g) → 2 RuO2(s)", "electronic energy, and free energy at 200, 300 and 400 °C with each gas at 1 bar, in eV": {"rev-vdW-DF2": [-3.74, -2.61, -2.39, -2.17], "r²SCAN+rVV10": [-4.71, -3.58, -3.36, -3.14], "optB88-vdW": [-4.13, -3.0, -2.77, -2.55], "RPBE": [-1.54, -0.41, -0.18, 0.04]}, "agreement": "The functionals agree on the sign at 300 °C, where they differ by up to 3.18 eV, or 146% of its mean size."}, "N2H4": {"reaction": "N2H4(g) → 2 H2(g) + N2(g)", "electronic energy, and free energy at 200, 300 and 400 °C with each gas at 1 bar, in eV": {"rev-vdW-DF2": [-0.21, -1.88, -2.13, -2.38], "r²SCAN+rVV10": [-0.06, -1.73, -1.98, -2.23], "optB88-vdW": [-0.34, -2.0, -2.25, -2.51], "RPBE": [-0.4, -2.07, -2.32, -2.57]}, "agreement": "The functionals agree on the sign at 300 °C, where they differ by up to 0.34 eV, or 16% of its mean size."}}, "decomposition_in_the_gas": {"method": "Single points in Gaussian bases in our DFT code, on PBE0-D3(BJ) structures, for the single steps that a search with the learned potential OrbMol-v2 found likeliest. Saddles have transition-state theory's rates, and bonds that break without one a ceiling, from rejoining at every collision. The rates are for 10 Pa of the vapour in 100 Pa of N2, and are forward ones alone, so less is lost where the products rejoin. Surfaces, chains and routes of several steps aren't counted, and can be far faster. Against 5 measured rates of silanes' and aluminium alkyls' eliminations at high pressure, the rates were off by a mean factor of 18.1 in ωB97M-V, 19.8 in PBE0-D3(BJ) and 86.0 in r²SCAN-D4. As free-energy barriers, in ωB97M-V, 8 differences between them of over 0.2 eV (0.68 on average) were 29% off, and 100% had the right sign. So ωB97M-V missed our pass mark (tenfold, with differences under 50% off and 85% right in sign). No transition metal's rate was checked, nor the slowing at low pressure. These rates aren't in the simulation.", "RuO4": {"fastest_at_400_°C": "RuO4 → RuO3 + O", "doubts": ["Some of these results are doubtful; see the notes after them."], "log10 of a ceiling on the calculated channels' forward rate per second at 200, 300 and 400 °C": {"ωB97M-V": [-20.2, -14.3, -10.3], "PBE0-D3(BJ)": [-25.2, -18.4, -13.7], "r²SCAN-D4": [-33.4, -25.1, -19.3], "ωB97M(2)": [-27.5, -20.3, -15.3], "CCSD(T)": [-25.0, -18.2, -13.6]}, "notes_on_the_results": {"doubts": ["The total lacks RuO4 → RuO2 + O2, which has no rate but may be faster."]}}, "N2H4": {"fastest_at_400_°C": "N2H4 → 2 NH2", "doubts": ["The total lacks N2H4 → NHNH + H2, which has no rate but may be faster."], "log10 of a ceiling on the calculated channels' forward rate per second at 200, 300 and 400 °C": {"ωB97M-V": [-16.7, -11.6, -8.0], "PBE0-D3(BJ)": [-16.1, -11.1, -7.6], "r²SCAN-D4": [-13.5, -9.0, -5.9], "ωB97M(2)": [-16.8, -11.7, -8.1], "CCSD(T)": [-15.6, -10.7, -7.3]}}}}, "simulated_growth": {"about": "Simulated every 25 °C. Growth is the metal's atoms a nm² in the last cycle, and counts from 0.15. It's unlimited, as in chemical vapour deposition, if it's over 30 or if a dose of the precursor by itself still deposits over a quarter as much after 200 to 1,900 s of it, on the shared steps, which lack any traps or routes that this cycle's add. That deposit may then still be changing, by tenfold or more. What one reactant deposits otherwise is named at about that share, and etching is a net loss of the metal. Such rates assume an endless supply of gas. Self-limited growth needn't be saturated, since the cycle may clear the residues that stop a reactant by itself. A window is where growth is self-limited, the metal's share of the deposit is within 9 at.% of the film's, the precursor doesn't go on depositing with its residues, and no foreign solid is named. One is named only if it's favoured at the end of every dose (in unlimited growth, of the precursor's), among the elements and the incomplete set of compounds, nearly all binary, that were calculated. The face also has to hold over one atom a nm² of each of its foreign elements, even if only in whole ligands, so a solid may be favoured within a window too. Of several, the one that gains most for each of its atoms is named, though another may be more stable. All four functionals put every checked deposition from a halide, a carbonyl or RuO4 too far uphill, by about half of its enthalpy's mean size, so a lack of growth, or etching, may be false even where they agree.", "doubt": "In r²SCAN+rVV10 the equations couldn't be integrated at some temperatures up to 400 °C, which count as giving no growth. RuO3 leaves as fast as its vapour pressure in the model allows at 425 to 650 °C in rev-vdW-DF2; 625 to 650 °C in r²SCAN+rVV10; 450 to 650 °C in optB88-vdW. That rate is an upper bound, and the pressure can be several powers of ten off, so any etching, onset or end of growth there is unsure. Up to 400 °C the film is etched as RuO3 in only some functionals (325 to 400 °C in RPBE), so that may be their error. At 325 °C that gas's vapour pressure is about 1e-8 Pa in rev-vdW-DF2, 1e-14 Pa in r²SCAN+rVV10, 1e-9 Pa in optB88-vdW and 1e3 Pa in RPBE. In rev-vdW-DF2 at 50 to 150 °C the cycles leave over 1.5 units of adsorbed oxide on each nm². It's crowded by its footprint, a rough rule on which the growth can depend strongly.", "rev-vdW-DF2": {"outcomes": {"50 to 150 °C": "no growth of Ru", "175 to 375 °C": "self-limited growth", "400 to 425 °C": "self-limited growth; the precursor by itself deposits more if its residues can form RuO2", "450 to 650 °C": "unlimited growth, with solid RuO2 favoured; the precursor by itself deposits more if its residues can form RuO2"}, "°C": [100, 150, 200, 250, 300, 350, 400], "Ru from the precursor alone": [0, 0, 0, 0, 0, 0.014, 0.24], "the same if its residues can form solids": [0, 0, 0, 0, 0, 0.007, 3.0], "at_150_°C_where_the_cycles_give_no_growth": {"left_on_each_nm2": {"N*": 7.4, "RuO4*": 4.7, "H*": 2.6, "NH*": 1.4}, "most_limiting_step": "The face is still slowly filling with O, of which the doses remove less than they bring."}}, "r²SCAN+rVV10": {"outcomes": {"50 to 275 °C": "no growth of Ru", "300 °C": "no growth of Ru, with solid RuO2 favoured", "325 to 350 °C": "the equations couldn't be integrated", "375 to 450 °C": "self-limited growth", "475 to 500 °C": "self-limited growth; the precursor by itself deposits more if its residues can form RuO2", "525 to 650 °C": "unlimited growth, with solid RuO2 favoured; the precursor by itself deposits more if its residues can form RuO2"}, "°C": [100, 150, 200, 250, 300, 400], "Ru from the precursor alone": [0, 0, 0, 0, 0, 0.034], "the same if its residues can form solids": [0, 0, 0, 0, 0, 0.056], "at_300_°C_where_the_cycles_give_no_growth": {"left_on_each_nm2": {"N*": 8.6, "RuO4*": 4.4, "H*": 0.11}, "most_limiting_step": "OH* + H* → H2O*, in the dose and purge of N2H4. Its barrier on the bare face is 1.63 eV. Made ten times faster both ways, it raises the growth a few cycles later from 0.073 to 0.44, the most of 23 tried that pile up no residue. Over the last 20 of 200 more cycles the mean growth is 0.44 with that haste, and 0.073 without."}}, "optB88-vdW": {"outcomes": {"50 to 125 °C": "no growth of Ru", "150 to 400 °C": "self-limited growth", "425 to 500 °C": "self-limited growth; the precursor by itself deposits more if its residues can form RuO2", "525 to 650 °C": "unlimited growth, with solid RuO2 favoured; the precursor by itself deposits more if its residues can form RuO2"}, "°C": [100, 150, 200, 250, 300, 350, 400], "Ru from the precursor alone": [0, 0, 0, 0, 0, 0.0076, 0.13], "the same if its residues can form solids": [0, 0, 0, 0, 0, 0.012, 0.34], "at_125_°C_where_the_cycles_give_no_growth": {"left_on_each_nm2": {"N*": 6.7, "RuO4*": 4.6, "NH*": 2.3, "H*": 1.1}, "most_limiting_step": "The face is still slowly filling with O, of which the doses remove less than they bring."}}, "RPBE": {"outcomes": {"50 to 125 °C": "no growth of Ru", "150 to 275 °C": "self-limited growth", "300 °C": "no growth of Ru", "325 to 475 °C": "etching", "500 to 600 °C": "the equations couldn't be integrated", "625 to 650 °C": "etching"}, "°C": [100, 150, 200, 250, 300, 350, 400], "Ru from the precursor alone": [0, 0, -0.015, -0.038, -0.25, -4.7, -47], "at_125_°C_where_the_cycles_give_no_growth": {"left_on_each_nm2": {"N*": 8.2, "RuO4*": 4.1}, "most_limiting_step": "N2H4* + O* → NH2NH* + OH*, in the dose and purge of N2H4. Its barrier on the bare face is 0.67 eV. Made ten times faster both ways, it raises the growth a few cycles later from 0.0058 to 0.025, the most of 22 tried that pile up no residue. Over the last 20 of 200 more cycles the mean growth is 0.02 with that haste, and 0.0058 without."}}, "rev-vdW-DF2, if every adsorbate crowds every other": {"50 to 300 °C": "no growth of Ru, with solid RuO2 favoured", "325 to 375 °C": "self-limited growth", "400 to 425 °C": "self-limited growth; the precursor by itself deposits more if its residues can form RuO2", "450 to 650 °C": "unlimited growth, with solid RuO2 favoured; the precursor by itself deposits more if its residues can form RuO2"}}, "one_simulated_cycle": {"about": "Cycle 4 of rev-vdW-DF2's simulation at 275 °C, on each nm². Only the largest amounts are given.", "doses": [{"dose": "RuO4", "gases_given_off_less_taken_up": {"RuO4(g)": -2.4, "O2(g)": 0.57, "N2(g)": 0.11}, "left_after_its_purge": {"N*": 8.2, "O*": 6.7, "RuO4*": 1.9}}, {"dose": "N2H4", "gases_given_off_less_taken_up": {"H2(g)": 35000, "N2H4(g)": -17000, "N2(g)": 17000, "H2O(g)": 8.5}, "left_after_its_purge": {"N*": 8.4, "O*": 6.0}}]}, "simulated_window_up_to_400_°C": {"rev-vdW-DF2": "175 to 375 °C", "r²SCAN+rVV10": "375 to 400 °C", "optB88-vdW": "150 to 400 °C", "RPBE": "150 to 275 °C", "agreement": "All have one, but no temperature is in all of them.", "rev-vdW-DF2, if every adsorbate crowds every other": "325 to 375 °C", "caveat": "Within rev-vdW-DF2's window, a long dose of the precursor by itself favours solid RuO2. It might go on decomposing on that solid, which the model can't show, so a real window may end far lower.", "solids_within_a_cycle": "At 275 °C rev-vdW-DF2 favours solid RuO2 after RuO4, by 0.45 eV an atom. The model keeps such atoms on top, for another dose to remove, so a real film may be less pure, or that solid.", "self-limited growth, without the window's other conditions": {"rev-vdW-DF2": "175 to 400 °C", "r²SCAN+rVV10": "375 to 400 °C", "optB88-vdW": "150 to 400 °C", "RPBE": "150 to 275 °C"}}}